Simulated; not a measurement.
{"formula": "Rh8GeSb2", "space_group": "Immm", "property": "orbital make-up of the electronic states", "method": {"name": "r²SCAN, with Löwdin's projections of the states", "program": "our DFT code", "known_error": "In our tests on 61 crystals, our DFT code and VASP agreed within 0.05 eV on a centre and 1 point on a share nine times in ten, but another choice of orbitals often changes a share by 10 to 60% of itself, and typically moves a centre by 0.1 eV, or by 0.3 for an early metal's d and 0.7 for a metal's p."}, "notes": ["Our DFT code projects the states on free atoms' orbitals, made orthogonal by Löwdin's method, and our own script averages over energy, so counts and shares are approximate.", "A shell's centre is the mean energy of the middle 80% of its filled states, over all its element's atoms, and its marks are the means around their 10% and 90% points. Its count includes its share of the bonds, so a formally empty shell has one too.", "Energies are from the Fermi level, and states are counted down to −12 eV, or −17 for Ge 4s, Ge 4p, Sb 5s and Sb 5p. A shell may have gaps between its marks, so its centre is a mean and needn't be a level. Weight in a distant band can pull a mark far out, and the centre too.", "Densities of states are of both spins, and are converged to about 5%, except beside narrow peaks and in dips. Those at the Fermi level are averaged over about 0.1 eV, so beside a steep edge they take in its tail.", "The rest of the states lies in shells that aren't named, such as most elements' outer s, or in no orbital, as between the atoms. Most metals' empty p shells aren't projected on, so their neighbours' counts and shares take in part of that weight.", "These states are calculated without spin–orbit coupling, which would split Sb 5p."], "values": {"filled_shells": {"Rh 4d": {"electrons_per_atom": 8.3, "centre_eV": -2.72, "lower_mark_eV": -5.2, "upper_mark_eV": -0.8}, "Ge 4s": {"electrons_per_atom": 1.4, "centre_eV": -9.64, "lower_mark_eV": -10.5, "upper_mark_eV": -3.1}, "Ge 4p": {"electrons_per_atom": 2.7, "centre_eV": -4.58, "lower_mark_eV": -6.3, "upper_mark_eV": -1.5}, "Sb 5s": {"electrons_per_atom": 1.5, "centre_eV": -10.36, "lower_mark_eV": -11.4, "upper_mark_eV": -4.5}, "Sb 5p": {"electrons_per_atom": 3.2, "centre_eV": -4.47, "lower_mark_eV": -6.3, "upper_mark_eV": -1.2}}, "states_at_the_fermi_level_per_eV_per_atom": 0.35, "mean_states_per_eV_per_atom_in_ranges_from_the_fermi_level": {"−1.5 to 0 eV": 1.29, "−0.3 to 0 eV": 0.52, "0 to 0.3 eV": 0.53, "0 to 1.5 eV": 0.56}, "shares_at_the_fermi_level_percent": {"Rh 4d": 83, "Sb 5p": 8, "Ge 4p": 3, "Ge 4s": 1, "the rest": 5}, "states_at_the_fermi_level_per_eV_per_atom_of_its_element": {"Rh 4d": 0.4, "Ge 4s": 0.021, "Ge 4p": 0.11, "Sb 5s": 0.01, "Sb 5p": 0.15}}, "structure": {"cell": {"a": 3.942, "b": 7.321, "c": 11.872}, "sites": [["Rh", "4g", 0, 0.22, 0], ["Rh", "4i", 0, 0, 0.1751], ["Rh", "8l", 0, 0.2591, 0.333], ["Ge", "2b", 0, 0.5, 0.5], ["Sb", "4j", 0.5, 0, 0.3511]], "relaxed_in": "r²SCAN", "starting_structure": "a calculated one from the Alexandria database"}, "ground_state": {"method": "r²SCAN", "program": "our DFT code", "energy_above_hull_meV_per_atom": 67, "magnetic_order": "none"}, "notes_on_the_results": {"notes": ["Within 1.5 eV of the Fermi level the density of states, per eV and atom and averaged over about 0.1 eV, is highest (1.89) at −0.90 eV. Within 1.5 eV of the Fermi level it is lowest (0.35) at the Fermi level."]}, "run_times": {"this_property": ["Our DFT code, r²SCAN single point with density of states (11 atoms, 10×10×10 k-mesh, 19×19×19 k-mesh for the density of states): 2.6 min on 16 vCPUs (Intel Xeon)."]}}